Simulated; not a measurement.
{"property": "XPS core-level shifts at a defect", "host": "bulk hexagonal BN", "formula": "BN", "space_group": "P6_3/mmc", "defect": "Mg on a site of B next to N on a site of B", "symbol": "Mg_B–N_B(-1)", "charge": -1, "series": ["Core-level shifts of Mg in bulk hexagonal BN", "Core-level shifts of the host's atoms around a guest on a site of B next to N on a site of B in bulk hexagonal BN"], "method": "Every value is calculated by DFT, and not measured, in the plane-wave PAW program VASP 6.6.1. The cell has 168 sites, on the measured lattice (Wyckoff, Crystal Structures, volume 1, 1963), with one mean-value k-point, a cutoff of 410 eV and the PAW files B_GW, Mg_GW and N. The start is the lowest state of this charge in an earlier search of many sites, shapes and spins, in r²SCAN and HSE06. Its relaxation is in the meta-GGA r²SCAN, as a closed shell. That state's bonds, charges and core levels are used to choose at most three atoms, within 5.5 Å of the defect. On that structure, r²SCAN, the screened hybrid HSE06 and the GGA PBEsol give each one's binding energy as the difference of two total energies (ΔSCF), without and with a whole core hole. Its electron leaves the cell, the valence electrons relax, and the atoms and the other core electrons are held. The hole has no spin, and there is no spin–orbit coupling. Such an energy holds a constant of the PAW file, so only its shift is given, from a reference in the same supercell. Our own code aligns each cell with the perfect one by its far atoms' core levels, and takes out the potential of a charged defect's images, as Kumagai and Oba's point charges (Phys. Rev. B 89, 195205) in the crystal's calculated static permittivity. Bader charges are from critic2, with the smooth valence density summed in the whole density's basins, so they can differ from all-electron ones. The warm-ups start from neutral atoms' density, which in a charged cell draws a harmless warning from VASP's mixer (BRMIX).", "definitions": "A positive shift is to a higher binding energy. It's that between two peaks of one sample, with one Fermi level, in the limit of few defects. A defect that moves the Fermi level also moves all the peaks together, which isn't counted. A charged defect's own potential is counted, with no screening by free carriers or by a nearby defect of the other sign. The initial-state part is from the Kohn–Sham core level in the ground state, and the screening part is the rest, which is negative where the electrons screen the hole better than at the reference. The final state is the one that an SCF with a closed shell reached, and there are no satellites, widths or intensities. Few atoms lie beside a dilute defect, so a shift doesn't show that its peak could be seen. A small v is a vacancy.", "lab_check": "This method missed its lab check, whose mark was a mean miss of 25%. On 36 shifts of a host's atom with one or two known bonds changed, r²SCAN's mean miss was 0.63 eV, or 56% of the measured shifts' mean size (59% in HSE06 and 52% in PBEsol). Of the 34 that were measured at 0.3 eV or more, it gave 33 the right sign and 1 almost no shift, but it gave the smaller shift of Si–H in silicon the wrong sign. All are lines of O, C, Si, Ge or As, so no metal's line was checked, and none was measured at a lone defect in a bulk crystal. They are of the same bond at a surface, at an interface or in a film, where its strain, screening and charge differ. Our shift was too large in 13 of the 14 where our defect was charged (mostly O–H), and too small in 15 of the 22 where it was neutral. On 6 shifts between two forms of a guest, mostly in heavily doped or implanted samples, r²SCAN's mean miss was 2.55 eV (89%), with every sign right. Most of that miss is from two shifts in SiO₂ between forms of opposite charge, which it made about 2.5 times too large.", "known_error": "In our tests in r²SCAN, a cell about twice as large moved 35 shifts at 16 charged defects by a mean 0.02 eV (1.5% of their mean size) and at most 0.08, and 12 shifts at 6 neutral ones by a mean 0.04 eV (6%) and at most 0.15, at a deep defect in silicon. A cutoff of 600 eV with harder PAW files for the light elements moved 20 shifts by a mean 0.01 eV (0.7%). Like atoms' core levels in the perfect cells differ by up to 0.04 eV, and mostly by under 0.01, so a shift of under 0.1 eV means little. Searching 61 defects again, with three times the random moves, found a lower state at 7 of their 183 stable charges (4%).", "notes": ["In our test on one pair of gas molecules, the frozen core of this PAW file for Mg made the Mg 2p shift 13% larger than all-electron ΔSCF's in PySCF."], "lines": [{"line": "Mg 2p", "atom": "Mg2", "which": "the defect's own Mg", "neighbours_in_r²SCAN": "4 N at 1.89 to 2.24 Å", "Bader_charge_in_r²SCAN_e": 1.61, "against": "the line of Mg_B(-1) in the same crystal", "shift_eV": {"r²SCAN": 0.29, "HSE06": 0.28, "PBEsol": 0.28}, "agreement_between_methods": "The three methods agree on the sign. They span 0.01 eV, or 4% of their mean size.", "parts_in_r²SCAN_eV": {"initial_state": 0.31, "screening": -0.02}, "alignment_and_images_included_in_r²SCAN_eV": -0.01, "reference_sites_in_r²SCAN": [{"neighbours": "4 N at 1.88 to 2.23 Å", "Bader_charge_e": 1.6}]}, {"line": "N 1s", "atom": "N1", "which": "part of the defect itself, on no site of N's own or sharing one", "neighbours_in_r²SCAN": "3 N at 1.39 to 1.52 Å", "Bader_charge_in_r²SCAN_e": -0.01, "against": "the line of N in the perfect crystal", "shift_eV": {"r²SCAN": 2.05, "HSE06": 2.11, "PBEsol": 2.07}, "agreement_between_methods": "The three methods agree on the sign. They span 0.06 eV, or 3% of their mean size.", "parts_in_r²SCAN_eV": {"initial_state": 2.34, "screening": -0.29}, "alignment_and_images_included_in_r²SCAN_eV": -0.64, "reference_sites_in_r²SCAN": [{"neighbours": "3 B at 1.45 Å", "Bader_charge_e": -2.22}]}, {"line": "N 1s", "atom": "N6", "which": "of the N at and around the defect, the one with the largest initial-state shift, which is on or near a site of its own, 1.6 Å from the nearest part of the defect", "neighbours_in_r²SCAN": "2 B at 1.38 to 1.39 Å and 1 Mg at 1.91 Å", "Bader_charge_in_r²SCAN_e": -2.2, "against": "the line of N in the perfect crystal", "shift_eV": {"r²SCAN": -3.24, "HSE06": -3.28, "PBEsol": -3.13}, "agreement_between_methods": "The three methods agree on the sign. They span 0.15 eV, or 5% of their mean size.", "parts_in_r²SCAN_eV": {"initial_state": -3.17, "screening": -0.07}, "alignment_and_images_included_in_r²SCAN_eV": -0.65, "reference_sites_in_r²SCAN": [{"neighbours": "3 B at 1.45 Å", "Bader_charge_e": -2.22}]}], "structure_in_r²SCAN": {"shape": "One N lies 0.46 Å from a 3-fold site of B, with 3 N at 1.39 to 1.52 Å. One Mg lies between the sites, with 4 N at 1.89 to 2.24 Å. A 3-fold site of B is empty, 2.55 Å from the N and 1.08 Å from the Mg. Those two atoms are 2.88 Å apart.", "largest_force_eV_per_Å": 0.03, "triplet_above_the_closed_shell_at_this_structure_and_k_point_eV": 3.17, "nearest_and_most_shifted_atoms": {"columns": "atom, x, y and z (Å from the defect's middle), Bader charge (e), and initial-state shift (eV; B 1s, Mg 2p and N 1s) from its own site in the perfect crystal, or for one of the defect's own atoms from its reference", "rows": ["N1 0.907 -1.379 0.660 -0.01 +2.34", "Mg2 -0.482 0.632 -0.865 +1.61 +0.31", "N3 0.977 -0.117 0.082 -1.34 -1.84", "N4 2.110 -2.143 0.256 -1.53 +0.14", "N5 -0.368 -2.085 0.246 -1.52 +0.16", "N6 -1.780 0.017 0.393 -2.20 -3.17", "N7 -0.430 2.427 -0.257 -2.19 -3.12", "N8 -0.429 0.745 -3.105 -2.28 +0.35", "B9 2.096 0.704 0.201 +2.19 -1.56", "B10 -1.677 -1.360 0.339 +2.19 -1.43", "B11 3.347 -1.394 0.275 +2.21 -0.78", "B12 -2.944 0.767 0.294 +2.21 -1.66", "B13 2.094 -3.564 0.237 +2.21 -0.81", "B14 -0.388 -3.520 0.246 +2.21 -0.75", "B15 0.807 2.985 0.033 +2.21 -1.61", "B16 -1.655 3.002 0.074 +2.21 -1.61"]}, "references": {"Mg_B(-1)": "One Mg lies between the sites, with 4 N at 1.88 to 2.23 Å. A 3-fold site of B is empty, 1.11 Å from the Mg."}, "primitive_cell_Å": ["2.5040 0.0000 0.0000", "-1.2520 2.1685 0.0000", "0.0000 0.0000 6.6610"], "supercell_matrix": [[-2, 3, -1], [-2, 3, 1], [5, 3, -1]], "nearest_image_Å": 12.8}, "run_times": ["r²SCAN relaxation in VASP, with core levels and a triplet's single point, 2 runs (168 atoms): 607 to 1,703 s each on 16 vCPUs (AMD EPYC, Intel Xeon).", "r²SCAN relaxation of the perfect cell in VASP, with core levels (168 atoms): 107 s on 16 vCPUs (AMD EPYC).", "r²SCAN single point in VASP, and its Bader charges in critic2, 3 runs (168 atoms): 129 to 213 s each on 16 vCPUs (AMD EPYC).", "r²SCAN single points without a core hole and with each, in VASP, from a semilocal warm-up, 3 runs (168 atoms): 430 to 541 s each on 16 vCPUs (AMD EPYC, Intel Xeon).", "HSE06 single point without a core hole, in VASP, from a semilocal warm-up, 3 runs (168 atoms): 530 to 569 s each on 16 vCPUs (AMD EPYC, Intel Xeon).", "HSE06 single point with a core hole, in VASP, from a semilocal warm-up, 5 runs (168 atoms): 419 to 635 s each on 16 vCPUs (AMD EPYC, Intel Xeon).", "PBEsol single points without a core hole and with each, in VASP, from a semilocal warm-up, 3 runs (168 atoms): 134 to 230 s each on 16 vCPUs (AMD EPYC, Intel Xeon).", "PBEsol single point without a core hole, in VASP, from a semilocal warm-up (168 atoms): 57 s on 16 vCPUs (AMD EPYC)."]}